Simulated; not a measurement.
{"formula": "Fe2TiGe", "space_group": "Fm-3m", "property": "lattice thermal conductivity", "of": {"temperature_K": 300}, "method": {"name": "the phonons' Boltzmann equation with three-phonon, four-phonon and isotope scattering, and wave-like tunnelling between branches, on forces from r²SCAN", "program": "The DFT code, phono3py 4.13 and FourPhonon 1.3, with our own scripts for the force constants", "known_error": "In our test of r²SCAN near 300 K on 44 crystals that are bonded in three dimensions, it lay typically 13% above single crystals' measured values and 50% above polycrystals', and one in ten was off by a factor of 2."}, "notes": ["The conductivity is a mean over directions, for the perfect lattice as it is at 0 K, whether or not that survives to this temperature.", "The force constants were fitted to the forces in 72 randomly displaced supercells, with Born charges found by perturbation theory with r²SCAN.", "The strongest bonds set the cubic forces' share, which says little of a loosely held atom.", "The carriers' medians are weighted by the heat that each mode carries, and that of the free path needn't be the product of the other two. These medians follow whichever modes still carry the heat, so more scattering can raise them.", "Branches are counted from the lowest at each wavevector.", "The phonons' mesh has 3,375 wavevectors, and a listed mode's share of the heat is that of all its equivalent wavevectors together. The modes nearest Γ also stand for the longer waves that the mesh misses, so their shares, and those of the lowest frequencies, depend on the mesh.", "The grains' walls are taken to scatter every phonon.", "The crystal is taken as perfectly ordered, and any mixing of its elements on one kind of site, as in a solid solution, would usually lower the conductivity, and greatly if their masses differ widely.", "Wavevectors q are in the reciprocal axes of the conventional cell.", "The remaining notes are on the crystal's structure and ground state.", "r²SCAN puts the magnetic metals Cr, Fe and Co too low in energy beside many of their compounds, so one that has been made can seem unstable, most of all where that element is among its competing phases.", "In an intermetallic compound, boride, carbide or silicide of a transition metal, the gap in r²SCAN can be too wide as well as too narrow."], "values": {"conductivity_W_per_m_K": 45, "isotopically_pure_conductivity_W_per_m_K": 58, "conductivity_in_100_nm_grains_W_per_m_K": 29, "frequency_below_which_heat_is_carried_in_100_nm_grains_cm-1": {"50%": 182, "90%": 284}, "percent_of_heat_by_the_lowest_three_branches_in_100_nm_grains": 54, "lattice_thermal_diffusivity_mm2_per_s": 14, "isochoric_heat_capacity_MJ_per_m3_K": 3.1, "heat_carriers": {"median_free_path_nm": 41, "median_speed_km_per_s": 3.0, "median_lifetime_ps": 15, "percent_of_heat_capacity_that_carries_half_the_heat": 7.5}, "frequency_below_which_heat_is_carried_cm-1": {"50%": 164, "90%": 278}, "percent_of_heat_by_frequency_cm-1": {"0 to 50": 8, "50 to 100": 13, "100 to 150": 19, "150 to 200": 21, "200 to 250": 15, "250 to 300": 20, "over 300": 4}, "percent_of_heat_by_branch": {"1": 20, "2": 20, "3": 22, "4": 6, "5": 4, "6": 7, "7 to 12": 20}, "modes_that_carry_the_most_heat": [{"branch": 3, "at": "q = (1/15, 1/15, 1/15)", "equivalent_wavevectors": 8, "frequency_cm-1": 49, "speed_km_per_s": 7.2, "lifetime_ps": 54, "percent_of_heat": 2.3}, {"branch": 3, "at": "q = (1/3, 1/5, 1/15)", "equivalent_wavevectors": 48, "frequency_cm-1": 155, "speed_km_per_s": 5.8, "lifetime_ps": 18, "percent_of_heat": 1.9}, {"branch": 3, "at": "q = (1/5, 1/15, 1/15)", "equivalent_wavevectors": 24, "frequency_cm-1": 91, "speed_km_per_s": 6.8, "lifetime_ps": 19, "percent_of_heat": 1.6}, {"branch": 1, "at": "q = (1/15, 1/15, 1/15)", "equivalent_wavevectors": 8, "frequency_cm-1": 28, "speed_km_per_s": 4.2, "lifetime_ps": 110, "percent_of_heat": 1.6}, {"branch": 2, "at": "q = (1/15, 1/15, 1/15)", "equivalent_wavevectors": 8, "frequency_cm-1": 28, "speed_km_per_s": 4.2, "lifetime_ps": 110, "percent_of_heat": 1.6}, {"branch": 3, "at": "q = (2/15, 0, 0)", "equivalent_wavevectors": 6, "frequency_cm-1": 55, "speed_km_per_s": 7.0, "lifetime_ps": 47, "percent_of_heat": 1.4}, {"branch": 3, "at": "q = (4/15, 2/15, 0)", "equivalent_wavevectors": 24, "frequency_cm-1": 121, "speed_km_per_s": 6.5, "lifetime_ps": 18, "percent_of_heat": 1.2}, {"branch": 3, "at": "q = (1/5, 1/5, 1/15)", "equivalent_wavevectors": 24, "frequency_cm-1": 118, "speed_km_per_s": 6.5, "lifetime_ps": 17, "percent_of_heat": 1.2}], "heat_capacity_weighted_anharmonic_linewidth_percent_of_frequency": 0.17, "cubic_forces_at_classical_thermal_displacements_percent_of_harmonic": 10, "four_phonon_percent_of_heat_carrying_phonons_scattering": 9, "tunnelling_percent_of_conductivity": 0}, "structure": {"cell": {"a": 5.735}, "sites": [["Fe", "8c", 0.25, 0.25, 0.25], ["Ti", "4a", 0, 0, 0], ["Ge", "4b", 0.5, 0.5, 0.5]], "relaxed_in": "r²SCAN", "starting_structure": "a calculated one from the Open Quantum Materials Database"}, "ground_state": {"method": "r²SCAN", "program": "dft", "energy_above_hull_meV_per_atom": 95, "magnetic_order": "none"}, "notes_on_the_results": {"notes": ["The conductivity would be 12% higher without four-phonon scattering, and 4% lower in the relaxation-time approximation.", "Our own correction for the longest sound waves, which phono3py's mesh samples poorly, gives 4% of the conductivity.", "By the fitted force constants, the lowest optical mode at Γ is 246 cm⁻¹, with 69% of its kinetic energy on Ge and 24% on Fe; and the lowest mode of the waves that double the cell, at L, is 178 cm⁻¹, moving the atoms mostly across the wavevector, with 75% of its kinetic energy on Ge and 25% on Fe. A mode can be low because its atoms are heavy, so these shares needn't show which atom is held most loosely.", "A separate calculation of its harmonic spectrum, by frozen waves, found no imaginary mode at its own wavevectors."]}, "run_times": {"this_property": ["Drawing of randomly displaced supercells: 1 s on 4 vCPUs (AMD EPYC).", "r²SCAN single point, 72 runs: from 11 s (20 atoms, 16 k-points) to 54 s (32 atoms, 18 k-points) on 4 vCPUs (Intel Xeon), summing to 33 min.", "r²SCAN single point, 4 runs (32 atoms): from 15 s (36 k-points) to 31 s (48 k-points) on 16 vCPUs (Intel Xeon), summing to 1.7 min.", "r²SCAN DFPT permittivity and Born charges with their ground state (4 atoms, 9×9×9 k-mesh, further k-points of its own for the field's response): 29 s on 4 vCPUs (Intel Xeon).", "phono3py and FourPhonon, phonon Boltzmann transport with three-phonon scattering and randomly sampled four-phonon processes, after a fit of force constants to given forces (4 atoms, 3,375 three-phonon q-points): 95 s on 16 vCPUs (Intel Xeon).", "Together these used 3.1 vCPU-hours."]}}